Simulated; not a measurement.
{"formula": "CrFeCoAl", "space_group": "F-43m", "property": "Bader charges", "method": {"name": "r²SCAN, with Bader's analysis of the density", "program": "our DFT code", "known_error": "In our tests on over 100 crystals, our DFT code's and VASP's mean charges of an element differed by 0.01 e in the median, and by about 0.3 e at most, in perchlorates, where our DFT code's match a calculation with all the electrons."}, "notes": ["A Bader charge is not an oxidation state: in a salt it's usually smaller, and in an alloy it also counts how the atoms share the space.", "Our own script averages the atoms' charges, and gives any maximum of the density on a bond between two like atoms of a non-metal or metalloid to those atoms.", "Electrons between the atoms, as in an electride, count as an atom's unless the density has a maximum there.", "The remaining notes are on the crystal's structure and ground state.", "r²SCAN puts the magnetic metals Cr, Fe and Co too low in energy beside many of their compounds, so one that has been made can seem unstable, most of all where that element is among its competing phases.", "r²SCAN can give a metal moments that are too large, or that the real one lacks, and can choose the wrong order."], "values": {"mean_charges_e": {"Cr": 0.57, "Fe": -1.19, "Co": -1.17, "Al": 1.79}, "mean_basin_volumes_Å3": {"Cr": 10.6, "Fe": 15.6, "Co": 15.1, "Al": 5.9}}, "structure": {"cell": {"a": 5.741}, "sites": [["Cr", "4a", 0, 0, 0], ["Fe", "4c", 0.25, 0.25, 0.25], ["Co", "4d", 0.75, 0.75, 0.75], ["Al", "4b", 0.5, 0.5, 0.5]], "relaxed_in": "r²SCAN", "starting_structure": "a calculated one from the Open Quantum Materials Database"}, "ground_state": {"method": "r²SCAN", "program": "our DFT code", "energy_above_hull_meV_per_atom": 173, "magnetic_order": "ferrimagnetic"}, "run_times": {"this_property": ["Our DFT code, r²SCAN single point with Bader charges (4 atoms, 16×16×16 k-mesh, spin-polarised): 66 s on 4 vCPUs (Intel Xeon)."]}}